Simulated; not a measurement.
{"formula": "TiMoTe3F", "space_group": "P3m1", "property": "dielectric response", "method": {"name": "r²SCAN+rVV10 finite displacements for the vibrations and the Born charges, by forces and Berry phases, and HSE06 perturbation theory for the electronic permittivity, at 0 K, in its magnetic order", "program": "dft", "known_error": "In our tests of this method on magnetic insulators in which HSE06 gave a value, most of them with a U, the electronic permittivity was typically 5% from the measured one (12 crystals, whose mean errors reached 10%), and the static one typically 7% (15, many measured at room temperature, whose mean errors reached 21%), but no tested crystal was made of layers or chains."}, "notes": ["Perturbation theory here doesn't take r²SCAN with spin, so the electronic permittivity is HSE06's, on the same structure.", "The indices and the reflectance, at normal incidence, hold well below the gap and above the vibrations, and the polarisability is by Clausius and Mossotti's relation. A single permittivity is a mean over directions, and the single index and the reflectance follow from the mean electronic permittivity. The principal indices are listed lowest first, and the birefringence is their spread.", "Tensors have x along a and y in the plane of a and b, and a Born tensor is that of the atom at its site's listed position, with a row for each direction of the field. An element's sites are numbered in the structure's order.", "The listed frequencies are harmonic, at Γ and transverse, with each degenerate set given once. Stability away from Γ wasn't calculated.", "The static permittivity is for a cell that keeps its shape, so it leaves out any part from a piezoelectric strain.", "The values leave out spin–orbit coupling.", "The remaining notes are on the crystal's structure and ground state.", "Without a U, the gap in r²SCAN+rVV10 of a compound with moments on an open d shell can be several times too narrow.", "With spin–orbit coupling a gap in r²SCAN+rVV10 is usually too narrow, so it needn't be nearer the real one than the gap without.", "r²SCAN+rVV10 can choose the wrong magnetic order, or give one to a crystal that really has none."], "caution": "Some of these results are doubtful; see the notes after them.", "structure": {"cell": {"a": 3.475, "c": 12.886}, "sites": [["Ti", "1a", 0, 0, 0], ["Mo", "1b", "1/3", "2/3", 0.4371], ["Te", "1a", 0, 0, 0.2966], ["Te", "1a", 0, 0, 0.5787], ["Te", "1b", "1/3", "2/3", 0.8548], ["F", "1b", "1/3", "2/3", 0.0824]], "relaxed_in": "r²SCAN+rVV10", "starting_structure": "a calculated one, made by putting other elements into a structure from the Materials Project or the Crystallography Open Database and relaxing it with the learned potential PET-OMat"}, "values": {"static_permittivity": 19.5, "electronic_permittivity": 16.7, "ionic_permittivity": 2.78, "refractive_index": 4.09, "principal_refractive_indices": [2.453, 4.701, 4.701], "birefringence": 2.248, "reflectance_below_the_gap": 0.369, "electronic_polarisability_Å3_per_formula_unit": 27.0, "static_permittivity_tensor": [[25.7, 0, 0], [0, 25.7, 0], [0, 0, 7.21]], "electronic_permittivity_tensor": [[22.1, 0, 0], [0, 22.1, 0], [0, 0, 6.02]], "born_charges_e": [{"site": "Ti", "mean": 1.77, "tensor": [[1.46, 0, 0], [0, 1.46, 0], [0, 0, 2.38]]}, {"site": "Mo", "mean": -2.5, "tensor": [[-3.22, 0, 0], [0, -3.22, 0], [0, 0, -1.05]]}, {"site": "Te1", "mean": 1.26, "tensor": [[1.7, 0, 0], [0, 1.7, 0], [0, 0, 0.39]]}, {"site": "Te2", "mean": 1.26, "tensor": [[1.58, 0, 0], [0, 1.58, 0], [0, 0, 0.62]]}, {"site": "Te3", "mean": 0.01, "tensor": [[0.03, 0, 0], [0, 0.03, 0], [0, 0, -0.03]]}, {"site": "F", "mean": -1.81, "tensor": [[-1.56, 0, 0], [0, -1.56, 0], [0, 0, -2.3]]}], "infrared_active_frequencies_cm-1": [27, 45, 115, 122, 178, 211, 242, 262, 295, 376], "permittivity_that_each_adds": [0.08, 0.02, 0.89, 0.17, 0.0, 0.63, 0.62, 0.0, 0.04, 0.33], "other_optical_frequencies_cm-1": [], "highest_polar_longitudinal_frequency_cm-1": 406}, "ground_state": {"method": "r²SCAN+rVV10", "program": "dft", "energy_above_hull_meV_per_atom": 229, "magnetic_order": "ferromagnetic", "kind_of_order_is_decided_in_this_method": false}, "notes_on_the_results": {"notes": ["Those differ slightly, which adds to the error of any difference between the runs, and can by itself fail a check.", "Of the 2.78 that the ions add to the mean permittivity, 0.89 comes from the vibration at 115 cm⁻¹ (kinetic energy 59% F and 34% Te), 0.63 from that at 211 cm⁻¹ (67% Ti, 21% F and 11% Te) and 0.62 from that at 242 cm⁻¹ (73% Mo and 27% Te). The polar vibrations' mean frequency, weighted by what each adds and taken over inverse squares, is 151 cm⁻¹. That leaves out those under 45 cm⁻¹, which together add only 0.08.", "The lowest optical vibration's kinetic energy is 72% Te and 15% Ti, and the highest one's 69% F and 30% Ti.", "Where the gap without exact exchange is narrow or closed, as it is here, HSE06's electronic permittivity can be far off.", "A comparison in PBEsol, with a U of 4.38 eV on Mo and 4 eV on Ti, without dispersion forces, on the crystal relaxed again, gave no result. In PBEsol+U the crystal has no gap, so it screens a steady field completely. That relaxation, and any run in PBEsol with phonons or Berry phases, count in this record's times, but not in its values.", "The remaining notes are on the crystal's structure and ground state.", "The crystal's relaxation moved far from the starting structure.", "The magnetic order is undecided, since the lowest states are too close to rank with confidence."]}, "run_times": {"this_property": ["r²SCAN+rVV10 finite-difference Γ-point phonons with their ground state (6 atoms, 225 k-points, spin-polarised): 77 s on 16 vCPUs (AMD EPYC).", "r²SCAN+rVV10 single point with Berry-phase polarisation (6 atoms, 363 k-points, spin-polarised): 27 s on 4 vCPUs (AMD EPYC).", "r²SCAN+rVV10 single point with Berry-phase polarisation, 12 runs (6 atoms, 363 k-points, spin-polarised): 9 to 17 s each on 16 vCPUs (AMD EPYC), summing to 2.6 min.", "HSE06 single point (6 atoms, 98 k-points, spin-polarised): 35 s on 16 vCPUs (Intel Xeon).", "HSE06 DFPT permittivity and Born charges with their ground state (6 atoms, 98 k-points, 128-point k-mesh for the field's response in a reduced basis, 784-point k-mesh for the sum of the electric susceptibility, 16-point k-mesh for the exact exchange in that response, spin-polarised): 26 min on 32 vCPUs (AMD EPYC).", "PBEsol+U single point, 2 runs (6 atoms, 98 k-points, spin-polarised): 22 to 34 s each on 4 vCPUs (AMD EPYC).", "PBEsol+U search for the lowest filling of the orbitals, 3 runs (6 atoms, spin-polarised, light settings): from 6 s (25 k-points) to 2.1 min (36 k-points) on 4 vCPUs (AMD EPYC), summing to 3.0 min.", "PBEsol+U single point, 6 runs (6 atoms, spin-polarised): from 7 s (36 k-points, light settings) to 16 s (98 k-points) on 4 vCPUs (AMD EPYC), summing to 71 s.", "PBEsol+U relaxation (6 atoms, 324 k-points, spin-polarised, 10 steps): 1.9 min on 4 vCPUs (AMD EPYC).", "PBEsol+U relaxation, 4 runs (6 atoms, spin-polarised): from 29 s (288 k-points, 6 steps) to 1.7 min (363 k-points, 19 steps) on 16 vCPUs (AMD EPYC), summing to 3.6 min.", "PBEsol+U single point with band energies (6 atoms, 720 k-points, bands at 446 k-points, spin-polarised): 39 s on 16 vCPUs (AMD EPYC).", "Together these used 17 vCPU-hours."]}}